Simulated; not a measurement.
{"formula": "HfCoCuIn", "space_group": "F-43m", "property": "orbital make-up of the electronic states", "method": {"name": "r²SCAN, with Löwdin's projections of the states", "program": "our DFT code", "known_error": "In our tests on 61 crystals, our DFT code and VASP agreed within 0.05 eV on a centre and 1 point on a share nine times in ten, but another choice of orbitals often changes a share by 10 to 60% of itself, and typically moves a centre by 0.1 eV, or by 0.3 for an early metal's d and 0.7 for a metal's p."}, "notes": ["Our DFT code projects the states on free atoms' orbitals, made orthogonal by Löwdin's method, and our own script averages over energy, so counts and shares are approximate.", "A shell's centre is the mean energy of the middle 80% of its filled states, over all its element's atoms, and its marks are the means around their 10% and 90% points. Its count includes its share of the bonds, so a formally empty shell has one too.", "Energies are from the Fermi level, and states are counted down to −12 eV, or −17 for Hf 5d, In 5s and In 5p. A shell may have gaps between its marks, so its centre is a mean and needn't be a level. Weight in a distant band can pull a mark far out, and the centre too.", "Densities of states are of both spins, and are converged to about 5%, except beside narrow peaks and in dips. Those at the Fermi level are averaged over about 0.1 eV, so beside a steep edge they take in its tail.", "The rest of the states lies in shells that aren't named, such as most elements' outer s, or in no orbital, as between the atoms. Most metals' empty p shells aren't projected on, so their neighbours' counts and shares take in part of that weight.", "These states are calculated without spin–orbit coupling, which would split Hf 5d and In 5p.", "The remaining notes are on the crystal's structure and ground state.", "r²SCAN puts the magnetic metals Cr, Fe and Co too low in energy beside many of their compounds, so one that has been made can seem unstable, most of all where that element is among its competing phases.", "r²SCAN can give a metal moments that are too large, or that the real one lacks, and can choose the wrong order."], "caution": "The crystal's structure or ground state is in some doubt; see the notes after the results.", "values": {"filled_shells": {"Hf 5d": {"electrons_per_atom": 3.3, "centre_eV": -2.66, "lower_mark_eV": -5.9, "upper_mark_eV": -0.6}, "Co 3d": {"electrons_per_atom": 7.8, "centre_eV": -2.4, "lower_mark_eV": -3.9, "upper_mark_eV": -1.2}, "Cu 3d": {"electrons_per_atom": 9.7, "centre_eV": -3.79, "lower_mark_eV": -4.5, "upper_mark_eV": -2.7}, "In 5s": {"electrons_per_atom": 1.1, "centre_eV": -7.05, "lower_mark_eV": -8.9, "upper_mark_eV": -3.3}, "In 5p": {"electrons_per_atom": 2.7, "centre_eV": -3.5, "lower_mark_eV": -6.3, "upper_mark_eV": -1.1}}, "states_at_the_fermi_level_per_eV_per_atom": 0.32, "mean_states_per_eV_per_atom_in_ranges_from_the_fermi_level": {"−1.5 to 0 eV": 0.53, "−0.3 to 0 eV": 0.37, "0 to 0.3 eV": 0.54, "0 to 1.5 eV": 0.42}, "shares_at_the_fermi_level_percent": {"Hf 5d": 39, "Co 3d": 32, "In 5p": 10, "Cu 3d": 9, "In 5s": 1, "the rest": 10}, "states_at_the_fermi_level_per_eV_per_atom_of_its_element": {"Hf 5d": 0.49, "Co 3d": 0.4, "Cu 3d": 0.12, "In 5s": 0.009, "In 5p": 0.12}}, "structure": {"cell": {"a": 6.318}, "sites": [["Hf", "4a", 0, 0, 0], ["Co", "4c", 0.25, 0.25, 0.25], ["Cu", "4d", 0.75, 0.75, 0.75], ["In", "4b", 0.5, 0.5, 0.5]], "relaxed_in": "r²SCAN", "starting_structure": "a calculated one from the Open Quantum Materials Database"}, "ground_state": {"method": "r²SCAN", "program": "our DFT code", "energy_above_hull_meV_per_atom": 39, "magnetic_order": "antiferromagnetic"}, "notes_on_the_results": {"notes": ["Within 1.5 eV of the Fermi level the density of states, per eV and atom and averaged over about 0.1 eV, is highest (1.27) at the lower end of that range. Within 1.5 eV of the Fermi level it is lowest (0.19) at +0.60 eV.", "The remaining notes are on the crystal's structure and ground state.", "In its magnetic order, a distortion strains the crystal by up to 0.3% and shifts atoms by up to 0.01 Å, which is averaged out in the structure that is given."]}, "run_times": {"this_property": ["Our DFT code, r²SCAN single point with density of states (8 atoms, 9×9×9 k-mesh, 17×17×17 k-mesh for the density of states, spin-polarised): 73 s on 16 vCPUs (AMD EPYC)."]}}